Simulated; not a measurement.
{"material": "amorphous B₄₁Al₄₀Si₁₉ oxide", "family": "silicate glasses and oxynitrides", "design": {"base": "B", "second": "Si", "second_percent": 19, "third": "Al", "third_percent": 40, "fourth": null, "fourth_percent": 0, "nitrogen": 0}, "nominal_atomic_percent": {"Al": 15.41, "B": 15.8, "O": 61.46, "Si": 7.32}, "method": "The learned potential PET-MAD-S 1.6 cooled 6 melts of about 100 atoms (starting temperature 3300 to 4000 K) at 91 to 110 K/ps, with its pressure corrected to DFT's, to 45% of their starting temperature, and then to 300 K in a few ps. r²SCAN+rVV10 then relaxed each glass's atoms and volume at 0 K. Springs kept the hot anions from pairing. So fast a quench leaves more disorder than a real glass has, and the composition may really crystallise or unmix. VASP then calculated the cells in r²SCAN+rVV10 at one k-point, without spin. A cell counts as relaxed if no force is over 0.15 eV/Å. A learned potential proposes how the ions follow a strain or a field, and directions in which it slides are pinned. That can leave one cell's modulus a fifth too high. The moduli are Voigt's averages, an upper bound. Neighbours are counted within 1.32 times the cation's usual distance to its three nearest anions, and their means are over the cations. The mean bond length averages each kind of bond's median. The formation energy is from the elements' crystals and molecules, whose runs had their own cutoff and k-meshes, with no correction. The electrons' responses are plain r²SCAN's. The spectrum is of independent electrons on a finer mesh, with the empty bands raised by HSE06's shift. Tauc's line is fitted where α is 30,000 to 200,000 per cm, and no gap is given where it ends well below the cells' lowest transitions. The index is at 633 nm, from ε∞ in a finite field, with that spectrum's dispersion.", "check_against_measurements": {"summary": "Against measurements on dense films and bulk glasses of oxides and oxynitrides, this method's mean error, and its root-mean-square error in a change, were: density 1% low and 5% (45 cases); Young's modulus 18% low and 21% (29 cases); index 1% high and 3% (34 cases); dielectric constant κ 3% low and 37% (76 cases); Tauc gap 13% low and 23% (31 cases, and 1 with no value). Over amorphous materials of all sorts, they were 1% high and 2% for 50 bond lengths, and 1% high and 13% for 53 coordination numbers. No formation energy or thermal conductivity was compared.", "properties": {"density": {"bar": "met", "least_change_taken_as_resolved": "12%"}, "Young's modulus": {"bar": "missed, with an error in a change of 21% (23% among films), against a bar of 11% and 64% for predicting no change", "least_change_taken_as_resolved": "26%"}, "refractive index": {"bar": "missed, with an error in a change of 4.1% among films, against a bar of 3.5% and 19% for predicting no change", "least_change_taken_as_resolved": "7%"}, "dielectric constant κ": {"bar": "missed, with an error in a change of 37% (45% among films), against a bar of 15% and 90% for predicting no change", "least_change_taken_as_resolved": "57%"}, "Tauc gap": {"bar": "missed, with an error in a change of 23%, against a bar of 9% and 39% for predicting no change", "least_change_taken_as_resolved": "26%"}, "mean bond length": {"bar": "missed, with an error in a change of 2.7% among films, against a bar of 2% and 22% for predicting no change", "least_change_taken_as_resolved": "4%"}, "mean coordination number": {"bar": "missed, with an error in a change of 13% (15% among films), against a bar of 10% and 69% for predicting no change", "least_change_taken_as_resolved": "17%"}}}, "density_g_per_cm3": {"mean": 2.472, "standard_error": 0.046, "cells": 6}, "youngs_modulus_gpa": {"mean": 83.233, "standard_error": 6.537, "cells": 6}, "refractive_index": {"mean": 1.55, "standard_error": 0.014, "cells": 4}, "static_dielectric_constant": {"mean": 5.36, "standard_error": 0.266, "cells": 4}, "tauc_gap_ev": {"mean": 6.872, "standard_error": 0.043, "cells": 4}, "mean_coordination": {"mean": 3.806, "standard_error": 0.037, "cells": 6}, "mean_bond_length_angstrom": {"mean": 1.623, "standard_error": 0.003, "cells": 6}, "formation_energy_ev_per_atom": {"mean": -2.86, "standard_error": 0.006, "cells": 6}, "reuss_lower_bound_on_youngs_modulus_gpa": 74.874, "neighbours": {"Al": {"O": {"number": 4.452, "median_distance_angstrom": 1.801}}, "B": {"O": {"number": 3.084, "median_distance_angstrom": 1.374}}, "O": {"Al": {"number": 1.119, "median_distance_angstrom": 1.801}, "B": {"number": 0.792, "median_distance_angstrom": 1.374}, "Si": {"number": 0.476, "median_distance_angstrom": 1.62}}, "Si": {"O": {"number": 4.0, "median_distance_angstrom": 1.62}}}, "spectrum": {"note": "Near and below the gap it includes the defect states that so fast a quench leaves.", "photon_energy_ev": [5.9, 6.4, 6.9, 7.4, 7.9, 8.4, 8.9, 9.4, 9.9], "epsilon_2": [0.0, 0.005, 0.024, 0.083, 0.216, 0.379, 0.645, 1.044, 1.589]}, "notes_on_the_results": {"remarks": ["HSE06's highest filled and lowest empty levels at Γ, which may be a defect's, lie 6.02, 6.22, 6.26, 6.09 eV apart in the cells. It puts the six levels on each side of the gap 1.16 eV further apart, on average, than r²SCAN does.", "Tauc's line is fitted to the cells' mean r²SCAN spectrum of independent electrons, raised by that much, where α is 30,000 to 200,000 cm⁻¹. α first reaches 10,000 cm⁻¹ at 7.15 eV and 100,000 cm⁻¹ at 8.55 eV.", "The cells' own indices are 1.508, 1.566, 1.568, 1.557, and those cells' mean density is 2.446 g/cm³."]}, "run_times": ["melt and quench on the learned potential PET-MAD-S 1.6 (with VASP's single points, to correct its pressure), 6 runs (99 to 101 atoms): 6,199 to 8,592 s each on 4 vCPUs (AMD EPYC).", "r²SCAN+rVV10 relaxation in VASP, 6 runs (99 to 101 atoms): 254 to 431 s each on 16 vCPUs (AMD EPYC, Intel Xeon).", "r²SCAN response to a field in VASP, 4 runs (99 to 101 atoms): 436 to 1,701 s each on 16 vCPUs (AMD EPYC, Intel Xeon).", "r²SCAN+rVV10 force constants in VASP, 4 runs (99 to 101 atoms): 443 to 1,236 s each on 16 vCPUs (AMD EPYC, Intel Xeon).", "r²SCAN+rVV10 elastic constants in VASP, 6 runs (99 to 101 atoms): 552 to 971 s each on 16 vCPUs (AMD EPYC, Intel Xeon).", "HSE06 levels in VASP, 4 runs (99 to 101 atoms): 74 to 173 s each on 16 vCPUs (AMD EPYC, Intel Xeon).", "r²SCAN optical spectrum in VASP, 4 runs (99 to 101 atoms): 297 to 884 s each on 16 vCPUs (AMD EPYC, Intel Xeon).", "r²SCAN response to a field in VASP (again, by damped steps, as the Born charges had missed their sum rule) (101 atoms): 1,080 s on 16 vCPUs (Intel Xeon)."]}